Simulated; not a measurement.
{"formula": "K2LiTaO4", "space_group": "I-4", "property": "orbital make-up of the electronic states", "method": {"name": "r²SCAN, with Löwdin's projections of the states", "program": "our DFT code", "known_error": "In our tests on 61 crystals, our DFT code and VASP agreed within 0.05 eV on a centre and 1 point on a share nine times in ten, but another choice of orbitals often changes a share by 10 to 60% of itself, and typically moves a centre by 0.1 eV, or by 0.3 for an early metal's d and 0.7 for a metal's p."}, "notes": ["Our DFT code projects the states on free atoms' orbitals, made orthogonal by Löwdin's method, and our own script averages over energy, so counts and shares are approximate.", "A shell's centre is the mean energy of the middle 80% of its filled states, over all its element's atoms, and its marks are the means around their 10% and 90% points. Its count includes its share of the bonds, so a formally empty shell has one too.", "What a shell has below the lowest energy that is counted, as in the 2s bands of N, O and F, is left out, so its count can be short.", "Energies are from the valence-band top, and states are counted down to −12 eV, or −17 for K 3p. A shell may have gaps between its marks, so its centre is a mean and needn't be a level. Weight in a distant band can pull a mark far out, and the centre too.", "The shares of the highest filled and the lowest empty state are means over any states that are degenerate with them. Those within 0.3 eV can differ, since a flatter band nearby can outweigh that state.", "These states are calculated without spin–orbit coupling, which would split Ta 5d.", "The remaining notes are on the crystal's structure and ground state.", "In a wide-gap oxide of Ti, V, Nb, Ta, Mo or W, the gap in r²SCAN is typically 0 to 15% below the measured edge of absorption, by our tests."], "caution": "Some of these results are doubtful; see the notes after them.", "values": {"filled_shells": {"K 3p": {"electrons_per_atom": 6.0, "centre_eV": -11.58, "lower_mark_eV": -11.8, "upper_mark_eV": -11.4}, "Ta 5d": {"electrons_per_atom": 2.6, "centre_eV": -2.16, "lower_mark_eV": -2.6, "upper_mark_eV": -1.8}, "O 2p": {"electrons_per_atom": 5.0, "centre_eV": -1.1, "lower_mark_eV": -2.4, "upper_mark_eV": -0.1}}, "shares_within_0.3_eV_of_the_valence_band_top_percent": {"O 2p": 97, "the rest": 3}, "shares_within_0.3_eV_of_the_conduction_band_bottom_percent": {"Ta 5d": 2, "O 2p": 1, "the rest": 97}, "shares_of_the_highest_filled_state_percent": {"O 2p": 97, "the rest": 3}, "shares_of_the_lowest_empty_state_percent": {"Ta 5d": 1, "the rest": 99}}, "structure": {"cell": {"a": 5.805, "c": 7.73}, "sites": [["K", "2a", 0, 0, 0], ["K", "2c", 0, 0.5, 0.25], ["Li", "2b", 0, 0, 0.5], ["Ta", "2d", 0, 0.5, 0.75], ["O", "8g", 0.1386, 0.2728, 0.617]], "relaxed_in": "r²SCAN", "starting_structure": "a calculated one from the Alexandria database"}, "ground_state": {"method": "r²SCAN", "program": "our DFT code", "energy_above_hull_meV_per_atom": 39, "magnetic_order": "none"}, "notes_on_the_results": {"notes": ["The highest energy at which K 3p holds most of the states is −11.33 eV, and the next band begins 8.60 eV above that.", "The rest of the states lies in shells that aren't named, such as most elements' outer s, or in no orbital, as between the atoms. At the conduction-band bottom it is so large that the named shells are a poor description. Most metals' empty p shells aren't projected on, so their neighbours' counts and shares take in part of that weight."]}, "run_times": {"this_property": ["Our DFT code, r²SCAN single point with density of states (8 atoms, 6×6×6 k-mesh, 14×14×14 k-mesh for the density of states): 31 s on 16 vCPUs (Intel Xeon)."]}}